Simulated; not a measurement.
{"formula": "NbPd2Te3", "space_group": "P2_1/m", "property": "orbital make-up of the electronic states", "method": {"name": "r²SCAN+rVV10, with Löwdin's projections of the states", "program": "our DFT code", "known_error": "In our tests on 61 crystals, our DFT code and VASP agreed within 0.05 eV on a centre and 1 point on a share nine times in ten, but another choice of orbitals often changes a share by 10 to 60% of itself, and typically moves a centre by 0.1 eV, or by 0.3 for an early metal's d and 0.7 for a metal's p."}, "notes": ["Our DFT code projects the states on free atoms' orbitals, made orthogonal by Löwdin's method, and our own script averages over energy, so counts and shares are approximate.", "A shell's centre is the mean energy of the middle 80% of its filled states, over all its element's atoms, and its marks are the means around their 10% and 90% points. Its count includes its share of the bonds, so a formally empty shell has one too.", "Energies are from the Fermi level, and states are counted down to −12 eV, or −17 for Nb 4d, Te 5s and Te 5p. A shell may have gaps between its marks, so its centre is a mean and needn't be a level. Weight in a distant band can pull a mark far out, and the centre too.", "Densities of states are of both spins, and are converged to about 5%, except beside narrow peaks and in dips. Those at the Fermi level are averaged over about 0.1 eV, so beside a steep edge they take in its tail.", "The rest of the states lies in shells that aren't named, such as most elements' outer s, or in no orbital, as between the atoms. Most metals' empty p shells aren't projected on, so their neighbours' counts and shares take in part of that weight.", "These states are calculated without spin–orbit coupling, which would split Te 5p."], "structure": {"cell": {"a": 7.653, "b": 3.798, "c": 10.478, "beta": 104.25}, "sites": [["Pd", "2e", 0.0598, 0.25, 0.4278], ["Pd", "2e", 0.6052, 0.25, 0.0893], ["Nb", "2e", 0.2117, 0.25, 0.7045], ["Te", "2e", 0.5729, 0.25, 0.8218], ["Te", "2e", 0.6975, 0.25, 0.4779], ["Te", "2e", 0.9626, 0.25, 0.1657]], "relaxed_in": "r²SCAN+rVV10", "starting_structure": "a calculated one from the Open Quantum Materials Database"}, "values": {"filled_shells": {"Pd 4d": {"electrons_per_atom": 9.3, "centre_eV": -3.24, "lower_mark_eV": -5.0, "upper_mark_eV": -1.2}, "Nb 4d": {"electrons_per_atom": 4.2, "centre_eV": -2.56, "lower_mark_eV": -6.5, "upper_mark_eV": -0.6}, "Te 5s": {"electrons_per_atom": 1.8, "centre_eV": -11.42, "lower_mark_eV": -12.3, "upper_mark_eV": -6.4}, "Te 5p": {"electrons_per_atom": 4.2, "centre_eV": -3.15, "lower_mark_eV": -5.4, "upper_mark_eV": -0.7}}, "states_at_the_fermi_level_per_eV_per_atom": 0.47, "mean_states_per_eV_per_atom_in_ranges_from_the_fermi_level": {"−1.5 to 0 eV": 0.82, "−0.3 to 0 eV": 0.55, "0 to 0.3 eV": 0.34, "0 to 1.5 eV": 0.44}, "shares_at_the_fermi_level_percent": {"Te 5p": 49, "Pd 4d": 26, "Nb 4d": 20, "Te 5s": 1, "the rest": 5}, "states_at_the_fermi_level_per_eV_per_atom_of_its_element": {"Pd 4d": 0.36, "Nb 4d": 0.56, "Te 5s": 0.009, "Te 5p": 0.46}}, "ground_state": {"method": "r²SCAN+rVV10", "program": "our DFT code", "energy_above_hull_meV_per_atom": 13, "magnetic_order": "none"}, "notes_on_the_results": {"notes": ["Within 1.5 eV of the Fermi level the density of states, per eV and atom and averaged over about 0.1 eV, is highest (1.15) at −1.25 eV. Within 1.5 eV of the Fermi level it is lowest (0.15) at +0.65 eV."]}, "run_times": {"this_property": ["Our DFT code, r²SCAN+rVV10 single point with density of states (12 atoms, 180 k-points, 1,071-point k-mesh for the density of states): 50 s on 16 vCPUs (AMD EPYC)."]}}